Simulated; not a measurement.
{"formula": "Sr3Ag2Ga9", "space_group": "Immm", "property": "relaxed structure and formation energy", "method": {"name": "r²SCAN", "program": "dft", "known_error": "On alloys and other crystals with few anions or none in our tests, it missed measured formation enthalpies by 0.05 eV per atom and volumes by 1.5% on average. Its competing phases and elements may have used any of our builds. Put on one zero, their energies agreed within 0.13 meV per atom in nine of ten, but about one magnetic run in fifty ended in another state."}, "notes": ["A learned potential took the relaxation's first steps, and DFT finished it. No distortion of lower symmetry was looked for, except any that an order of spins or orbitals brings, so the crystal may be unstable against one.", "The hull is built from a list of measured and predicted phases of these elements, in the same method. Most of those were relaxed by a learned potential and then loosely by DFT, which in a few left the potential's cell as it was.", "In our tests the cohesive energies of 22 transition metals missed by 0.4 eV per atom on average, and a compound carries its elements' errors in proportion.", "The states at the Fermi level are averaged over about 0.1 eV.", "A label such as Sr1 counts that element's sites, in the structure's order.", "The formation energy is relative to fcc Sr (ferromagnetic in r²SCAN, unlike the real metal; the moments lower that metal by about 8 meV per Sr atom), fcc Ag and α-Ga.", "Our list of phases has no other structure of this formula, so none was compared."], "values": {"formation_energy_eV_per_atom": -0.414, "energy_above_hull_meV_per_atom": 41, "cohesive_energy_eV_per_atom": 3.03, "band_gap_eV": 0.0, "states_at_fermi_level_per_eV_per_atom": 0.22, "unenhanced_sommerfeld_coefficient_mJ_per_K2_per_mol_of_atoms": 0.52, "density_g_per_cm3": 6.3, "volume_Å3_per_atom": 20.82, "magnetic_order": "none", "dimensions_of_bonding": 3, "is_polar": false, "nearest_neighbours_Å": {"Ga–Ga": 2.63, "Ag–Ga": 2.72, "Sr–Ga": 3.21}, "neighbours": {"Sr1": "12 Ga (4 at 3.33 and 8 at 3.36 Å) and 4 Ag at 3.72 Å", "Sr2": "14 Ga at 3.21 to 3.62 Å and 2 Ag at 3.24 Å", "Ag": "8 Ga (2 at 2.72, 2 at 2.95 and 4 at 2.97 Å) and 4 Sr (2 at 3.24 and 2 at 3.72 Å)", "Ga1": "4 Ga at 2.94 Å, 4 Ag at 2.95 Å and 4 Sr at 3.43 Å [cuboctahedron]", "Ga2": "4 Ga (2 at 2.63, 1 at 2.73 and 1 at 2.94 Å), 2 Ag at 2.97 Å and 4 Sr (2 at 3.21, 1 at 3.33 and 1 at 3.43 Å)", "Ga3": "4 Ga (3 at 2.63 and 1 at 2.73 Å), 1 Ag at 2.72 Å and 5 Sr (2 at 3.22, 2 at 3.36 and 1 at 3.62 Å)"}, "shortest_distances_of_other_pairs_Å": {"Ag–Ag": 3.87}, "lowest_mixture_of_other_formulas": [{"formula": "SrAgGa3", "space_group": "I-4m2", "share_of_atoms": 0.714, "formation_energy_eV_per_atom": -0.428, "structure_is_by_analogy": true}, {"formula": "SrGa4", "space_group": "I4/mmm", "share_of_atoms": 0.179, "formation_energy_eV_per_atom": -0.479, "structure_is_from": "the Materials Project"}, {"formula": "SrGa2", "space_group": "P6/mmm", "share_of_atoms": 0.107, "formation_energy_eV_per_atom": -0.602, "structure_is_from": "the Materials Project"}], "energy_above_that_mixture_meV_per_atom": 41}, "structure": {"cell": {"a": 4.452, "b": 9.822, "c": 13.332}, "sites": [["Sr", "2a", 0, 0, 0], ["Sr", "4i", 0, 0, 0.3046], ["Ag", "4h", 0, 0.1969, 0.5], ["Ga", "2d", 0.5, 0, 0.5], ["Ga", "8l", 0, 0.2749, 0.1457], ["Ga", "8l", 0, 0.3659, 0.3389]], "relaxed_in": "r²SCAN", "before_relaxation": {"source": "a calculated one from the Alexandria database", "space_group": "Immm", "cell": {"a": 4.519, "b": 9.917, "c": 13.431}, "sites": [["Sr", "2a", 0, 0, 0], ["Sr", "4i", 0, 0, 0.3049], ["Ag", "4h", 0, 0.198, 0.5], ["Ga", "2d", 0.5, 0, 0.5], ["Ga", "8l", 0, 0.2759, 0.1457], ["Ga", "8l", 0, 0.3664, 0.3381]]}}, "notes_on_the_results": {"notes": ["The relaxed crystal is itself among the listed phases, one from Alexandria.", "No moments survive from a start with parallel spins."]}, "run_times": {"relaxation_and_ground_state": ["The learned potential PET-MAD, first guess at the structure, which DFT may not use (14 atoms): 13 s on 4 vCPUs (Intel Xeon).", "r²SCAN single point, 4 runs (14 atoms): from 13 s (135 k-points, light settings) to 22 s (324 k-points) on 4 vCPUs, summing to 66 s.", "r²SCAN relaxation (14 atoms, 135 k-points, 6 steps): 46 s on 4 vCPUs (Intel Xeon Platinum 8488C).", "r²SCAN single point with band energies (14 atoms, 160 k-points, bands at 148 k-points): 2.0 min on 4 vCPUs (Intel Xeon Platinum 8375C).", "Together these used 16 vCPU-minutes."]}}